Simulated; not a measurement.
{"formula": "Hf3Ru4Sn", "space_group": "Pmmm", "property": "relaxed structure and formation energy", "method": {"name": "r²SCAN", "program": "dft", "known_error": "On alloys and other crystals with few anions or none in our tests, it missed measured formation enthalpies by 0.05 eV per atom and volumes by 1.5% on average. Its competing phases and elements may have used any of our builds. Put on one zero, their energies agreed within 0.13 meV per atom in nine of ten, but about one magnetic run in fifty ended in another state."}, "notes": ["A learned potential took the relaxation's first steps, and DFT finished it. No distortion of lower symmetry was looked for, except any that an order of spins or orbitals brings, so the crystal may be unstable against one.", "The values with spin–orbit coupling rest on a further run, with no atom moved. All the others leave it out.", "The hull is built from a list of measured and predicted phases of these elements, in the same method. Most of those were relaxed by a learned potential and then loosely by DFT, which in a few left the potential's cell as it was.", "In our tests the cohesive energies of 22 transition metals missed by 0.4 eV per atom on average, and a compound carries its elements' errors in proportion.", "The states at the Fermi level are averaged over about 0.1 eV.", "A label such as Hf1 counts that element's sites, in the structure's order.", "The formation energy is relative to hcp Hf, hcp Ru and grey Sn.", "Our list of phases has no other structure of this formula, so none was compared.", "r²SCAN puts grey tin, the reference for Sn, about 0.1 eV per atom too far below white tin, the metal (against the real difference in Mehl et al., arXiv:2010.07168). So a metal's formation energy can be about 0.1 eV too high for each Sn atom, as our fit to measured intermetallics also finds, with a wide scatter. That changes its energy above the hull only where elemental Sn is a competing phase."], "structure": {"cell": {"a": 3.25, "b": 4.521, "c": 9.098}, "sites": [["Hf", "1a", 0, 0, 0], ["Hf", "2r", 0, 0.5, 0.254], ["Ru", "1f", 0.5, 0.5, 0], ["Ru", "1h", 0.5, 0.5, 0.5], ["Ru", "2s", 0.5, 0, 0.2485], ["Sn", "1c", 0, 0, 0.5]], "relaxed_in": "r²SCAN", "before_relaxation": {"source": "a calculated one from the Alexandria database", "space_group": "Pmmm", "cell": {"a": 3.262, "b": 4.545, "c": 9.15}, "sites": [["Hf", "1a", 0, 0, 0], ["Hf", "2r", 0, 0.5, 0.2536], ["Ru", "1f", 0.5, 0.5, 0], ["Ru", "1h", 0.5, 0.5, 0.5], ["Ru", "2s", 0.5, 0, 0.2476], ["Sn", "1c", 0, 0, 0.5]]}}, "values": {"formation_energy_eV_per_atom": -0.737, "energy_above_hull_meV_per_atom": 37, "cohesive_energy_eV_per_atom": 6.68, "band_gap_eV": 0.0, "states_at_fermi_level_per_eV_per_atom": 0.06, "unenhanced_sommerfeld_coefficient_mJ_per_K2_per_mol_of_atoms": 0.15, "density_g_per_cm3": 13.15, "volume_Å3_per_atom": 16.71, "magnetic_order": "none", "formation_energy_with_spin_orbit_eV_per_atom": -0.743, "band_gap_with_spin_orbit_eV": 0.0, "states_at_fermi_level_with_spin_orbit_per_eV_per_atom": 0.06, "dimensions_of_bonding": 3, "is_polar": false, "nearest_neighbours_Å": {"Hf–Ru": 2.77, "Ru–Sn": 2.78}, "neighbours": {"Hf1": "8 Ru at 2.78 Å and 6 Hf (4 at 3.23 and 2 at 3.25 Å)", "Hf2": "8 Ru (2 at 2.77, 4 at 2.78 and 2 at 2.83 Å), 2 Sn at 3.18 Å and 4 Hf (2 at 3.23 and 2 at 3.25 Å)", "Ru1": "8 Hf (4 at 2.78 and 4 at 2.83 Å) and 6 Ru (4 at 3.20 and 2 at 3.25 Å)", "Ru2": "4 Hf at 2.77 Å, 4 Sn at 2.78 Å and 6 Ru (4 at 3.22 and 2 at 3.25 Å)", "Ru3": "6 Hf at 2.78 Å, 2 Sn at 2.81 Å and 6 Ru (2 at 3.20, 2 at 3.22 and 2 at 3.25 Å)", "Sn": "8 Ru (4 at 2.78 and 4 at 2.81 Å), 4 Hf at 3.18 Å and 2 Sn at 3.25 Å"}, "lowest_mixture_of_other_formulas": [{"formula": "HfRu", "space_group": "Pm-3m", "share_of_atoms": 0.5, "formation_energy_eV_per_atom": -0.864, "structure_is_from": "the Materials Project"}, {"formula": "Ru2HfSn", "space_group": "Fm-3m", "share_of_atoms": 0.5, "formation_energy_eV_per_atom": -0.683, "structure_is_from": "the Materials Project"}], "energy_above_that_mixture_meV_per_atom": 37}, "notes_on_the_results": {"notes": ["No lower state came from starting with parallel spins.", "Its electrons could fill whole bands, but these overlap the next by at least 0.72 eV."]}, "run_times": {"relaxation_and_ground_state": ["The learned potential PET-MAD, first guess at the structure, which DFT may not use (8 atoms): 21 s on 4 vCPUs (AMD EPYC).", "r²SCAN single point, 5 runs (8 atoms): from 12 s (240 k-points, light settings) to 23 s (640 k-points) on 4 vCPUs (AMD EPYC), summing to 85 s.", "r²SCAN relaxation (8 atoms, 288 k-points, 5 steps): 12 s on 16 vCPUs (AMD EPYC).", "r²SCAN single point with band energies (8 atoms, 324 k-points, bands at 269 k-points): 13 s on 16 vCPUs (AMD EPYC).", "r²SCAN single point with density of states (8 atoms, 180 k-points, 1,440-point k-mesh for the density of states): 13 s on 16 vCPUs (AMD EPYC).", "r²SCAN+SOC single point with density of states (8 atoms, 180 k-points, 1,440-point k-mesh for the density of states): 36 s on 16 vCPUs (AMD EPYC).", "Together these used 27 vCPU-minutes."]}}